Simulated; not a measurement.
{"formula": "Rb2KYF6", "space_group": "P2_1/c", "property": "lattice thermal conductivity", "of": {"temperature_K": 300}, "method": {"name": "the phonons' Boltzmann equation with three-phonon, four-phonon and isotope scattering, and wave-like tunnelling between branches, on forces from r²SCAN", "program": "The DFT code, phono3py 4.13 and FourPhonon 1.3, with our own scripts for the force constants", "known_error": "In our tests near 300 K, some in PBEsol, crystals that were too anharmonic for this method or had imaginary modes came out at 0.3 to 4 times the measured value."}, "notes": ["The crystal is taken as perfectly ordered, and any mixing of its elements on one kind of site, as in a solid solution, would usually lower the conductivity, and greatly if their masses differ widely.", "An element's sites are numbered in the order in which the structure lists them.", "Wavevectors q are in the reciprocal axes of the conventional cell.", "The remaining notes are on the crystal's structure and ground state.", "The gap of a halide in r²SCAN is typically 25 to 35% too narrow, by our tests."], "caution": "Some of these results are doubtful; see the notes after them.", "structure": {"cell": {"a": 6.472, "b": 6.643, "c": 11.202, "beta": 124.93}, "sites": [["Rb", "4e", 0.2349, 0.0454, 0.7482], ["K", "2a", 0, 0, 0], ["Y", "2d", 0.5, 0, 0.5], ["F", "4e", 0.1891, 0.1864, 0.4582], ["F", "4e", 0.2633, 0.7349, 0.4456], ["F", "4e", 0.3643, 0.0376, 0.2735]], "relaxed_in": "r²SCAN", "starting_structure": "a calculated one from the Materials Project"}, "values": {"conductivity_W_per_m_K": null}, "ground_state": {"method": "r²SCAN", "program": "dft", "energy_above_hull_meV_per_atom": 5, "magnetic_order": "none"}, "notes_on_the_results": {"notes": ["The conductivity isn't settled, since at 300 K the calculated widths of its phonons are on average 26.5% of their frequencies, counting none as over 100%, and we trust this perturbation theory only up to 8%. Without four-phonon scattering, whose calculated rates are unsure once they are so high, the mean width would be 11.5%. The fitted force constants give no imaginary phonon.", "The solution itself came to 0.52 W/(m K), as a mean over directions. That and the figures below may be far off, and count as no values. In our tests, crystals that were too anharmonic mostly came out at 0.4 to 0.9 times their measured conductivities, but CuI at 4 times. The force constants were fitted to the forces in 70 randomly displaced supercells, with Born charges found by perturbation theory with r²SCAN.", "By direction, the solution came to 0.53 W/(m K) along a, 0.51 along b and 0.53 along c.", "The heat capacity is 1.93 MJ/(m³ K). In displacements as large as classical thermal motion's, the cubic forces are 27% of the harmonic ones. The strongest bonds set that figure, which says little of a loosely held atom. Over all the modes, most of which carry little heat, the phonons' widths are on average 26.5% of their frequencies, and would be 11.5% without four-phonon scattering. Four-phonon collisions make 41% of the scattering of those that carry the heat.", "Half of the heat is carried by phonons below 28 cm⁻¹, and nine tenths below 239, in a spectrum that reaches 465 and whose widest gap runs from 249 to 368. Half is carried by free paths of over 3.3 nm, in modes that hold 0.43% of the heat capacity. Half is carried by phonons that are faster than 1.7 km/s, and half by those that live longer than 1.7 ps. These medians follow whichever modes still carry the heat, so more scattering can raise them.", "By frequency, in steps of 50 cm⁻¹ from zero, the shares of the heat are 66, 8, 8, 5, 4, 0, 0, 2 and 7%. By branch, counted from the lowest at each wavevector, the first 6 carry 21, 22, 21, 1, 1 and 0%, and the other 54 together 34%.", "These are the 8 modes with the largest shares of the heat on this mesh of 315 wavevectors, each with its number of equivalent wavevectors, its frequency, speed and lifetime, and their joint share: branch 3 at q = (1/9, 0, 0), ×2, 26 cm⁻¹, 3.6 km/s, 4.3 ps, 4.4%; branch 1 at q = (0, 1/7, 0), ×2, 13 cm⁻¹, 1.8 km/s, 15 ps, 4.1%; branch 3 at q = (0, 0, 1/5), ×2, 28 cm⁻¹, 3.6 km/s, 3.6 ps, 3.7%; branch 3 at q = (0, 1/7, 0), ×2, 27 cm⁻¹, 3.5 km/s, 3.5 ps, 3.7%; branch 3 at q = (1/9, 0, −1/5), ×2, 24 cm⁻¹, 3.4 km/s, 4.2 ps, 3.5%; branch 2 at q = (0, 0, 1/5), ×2, 14 cm⁻¹, 1.9 km/s, 10 ps, 2.9%; branch 2 at q = (1/9, 0, −1/5), ×2, 15 cm⁻¹, 2.1 km/s, 7.4 ps, 2.5%; branch 1 at q = (1/9, 0, 0), ×2, 13 cm⁻¹, 1.9 km/s, 8.7 ps, 2.3%. The modes nearest Γ also stand for the longer waves that the mesh misses, so their shares, and those of the lowest frequencies, depend on the mesh. The four-phonon rates are sampled at random, so the lifetime and share of a mode that is scattered mostly that way can be far off.", "It would be 27% higher without four-phonon scattering, the same with one isotope of each element, and the same by relaxation times, which treat every collision as resisting the flow. Tunnelling between modes gives 71% of it, or 0.37 W/(m K), which is left out of the shares of the heat above. Our own correction for the longest sound waves, which phono3py's mesh samples poorly, gives 5% of the conductivity. In grains of 100 nm, whose walls scatter every phonon, it is 0.51 W/(m K), or 98% as much. That includes 0.37 W/(m K) of tunnelling, which was calculated again with the walls' scattering added to the modes' widths. Of the heat in those grains, tunnelling aside, half is carried below 29 cm⁻¹ and nine tenths below 379, and the lowest three branches carry 61%. With tunnelling, the conductivity within such a grain is 0.52 W/(m K) along a, 0.50 along b and 0.52 along c. Tunnelling isn't calculated again for the mean values without four-phonon scattering and with one isotope of each element, but is held at 0.37 W/(m K).", "By the fitted force constants, the lowest optical mode at Γ is 39 cm⁻¹, with 46% of its kinetic energy on Rb, 31% on F (17% on F1 and 12% on F2) and 20% on Y; and the lowest mode of the waves that double the cell, at q = (1/2, 0, 0), is 23 cm⁻¹, with 60% of its kinetic energy on F (24% on F2 and 24% on F3) and 31% on Rb. Under 40 cm⁻¹ the fit can be off by tens of cm⁻¹, and can hide a weak instability. A mode can be low because its atoms are heavy, so these shares needn't show which atom is held most loosely.", "At 300 K its phonons are strongly damped. Heat then also shifts their frequencies, which is left out, and can change the value by a third or more.", "A separate calculation of its harmonic spectrum, by frozen waves, found no imaginary mode at its own wavevectors."]}, "run_times": {"this_property": ["Drawing of randomly displaced supercells: 2 s on 4 vCPUs (AMD EPYC).", "r²SCAN single point, 74 runs: from 8 s (60 atoms, 4 k-points) to 27 s (100 atoms, 6 k-points) on 16 vCPUs (AMD EPYC), summing to 15 min.", "r²SCAN DFPT permittivity and Born charges with their ground state (20 atoms, 24 k-points, further k-points of its own for the field's response): 23 s on 4 vCPUs (AMD EPYC 9R45).", "phono3py and FourPhonon, phonon Boltzmann transport with three-phonon scattering and randomly sampled four-phonon processes, after a fit of force constants to given forces (20 atoms, 315 three-phonon q-points): 5.0 min on 16 vCPUs (AMD EPYC).", "Together these used 5.4 vCPU-hours."]}}